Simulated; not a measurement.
{"formula": "Sc3AgAu2", "space_group": "P4/mmm", "property": "Bader charges", "method": {"name": "r²SCAN, with Bader's analysis of the density", "program": "our DFT code", "known_error": "In our tests on over 100 crystals, our DFT code's and VASP's mean charges of an element differed by 0.01 e in the median, and by about 0.3 e at most, in perchlorates, where our DFT code's match a calculation with all the electrons."}, "notes": ["A Bader charge is not an oxidation state: in a salt it's usually smaller, and in an alloy it also counts how the atoms share the space.", "Our own script averages the atoms' charges, and gives any maximum of the density on a bond between two like atoms of a non-metal or metalloid to those atoms.", "Electrons between the atoms, as in an electride, count as an atom's unless the density has a maximum there.", "The values leave out spin–orbit coupling."], "structure": {"cell": {"a": 3.401, "c": 10.134}, "sites": [["Sc", "1a", 0, 0, 0], ["Sc", "2g", 0, 0, 0.3295], ["Ag", "1d", 0.5, 0.5, 0.5], ["Au", "2h", 0.5, 0.5, 0.1668]], "relaxed_in": "r²SCAN", "starting_structure": "a calculated one from the Alexandria database"}, "values": {"mean_charges_e": {"Sc": 1.62, "Ag": -1.42, "Au": -1.73}, "mean_basin_volumes_Å3": {"Sc": 11.3, "Ag": 26.8, "Au": 28.2}}, "ground_state": {"method": "r²SCAN", "program": "our DFT code", "energy_above_hull_meV_per_atom": 16, "magnetic_order": "none"}, "run_times": {"this_property": ["Our DFT code, r²SCAN single point with Bader charges (6 atoms, 726 k-points): 13 s on 4 vCPUs (AMD EPYC)."]}}